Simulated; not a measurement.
{"formula": "MgFe3Ru3P4", "space_group": "P-6m2", "property": "magnetic ground state among collinear orders", "method": {"name": "r²SCAN", "program": "dft", "known_error": "On metals of V to Ni other than oxides and halides in our tests, it told rightly whether a magnet has a net moment or is an antiferromagnet in 82 of 96, made strong magnets' net moments 14% too large on average, and gave moments to 13 of 22 that have no magnetic order. Its competing phases and elements may have used any of our builds. Put on one zero, their energies agreed within 0.13 meV per atom in nine of ten, but about one magnetic run in fifty ended in another state."}, "notes": ["The moments are spins alone, and a site's is that within a sphere whose radius is about 0.4 of its atom's shortest bond.", "A label such as P1 counts that element's sites, in the structure's order.", "r²SCAN puts the magnetic metals Cr, Fe and Co too low in energy beside many of their compounds, so one that has been made can seem unstable, most of all where that element is among its competing phases.", "Plain r²SCAN's moments in the antiferromagnetic metals that we tested were about right where the measured ones are large, but 1 to 2 μB too high where those are about 2 μB or less. Plain r²SCAN also gives moments, small or large, to many metals that have no magnetic order."], "caution": "Some of these results are doubtful; see the notes after them.", "values": {"magnetic_order": "antiferromagnetic", "kind_of_order_is_decided_in_this_method": true, "net_moment_μB_per_formula_unit": 0.0, "site_moments_μB": {"Fe": [2.02, -2.02, 1.93, -1.93], "Ru": [0.02, -0.02], "P1": [0.06, -0.06], "P2": [0.05, -0.05, 0.0]}, "list_of_orders": [{"order": "the ground state's order (spins opposed in none of the Fe–Fe pairs at 2.80 Å, none at 3.45 Å and 2/3 at 4.08 Å)", "energy_meV_per_magnetic_atom": -92}, {"order": "spins opposed in 2/3 of the Fe–Fe pairs at 2.80 Å, none at 3.45 Å and 2/3 at 4.08 Å", "energy_meV_per_magnetic_atom": -58}, {"order": "spins opposed in none of the Fe–Fe pairs at 2.80 Å, all at 3.45 Å and 2/3 at 4.08 Å", "energy_meV_per_magnetic_atom": -14.6}, {"order": "spins opposed in 2/3 of the Fe–Fe pairs at 2.80 Å, none at 3.45 Å and none at 4.08 Å", "energy_meV_per_magnetic_atom": -6.8}, {"order": "parallel spins", "energy_meV_per_magnetic_atom": 0}]}, "structure": {"cell": {"a": 6.88, "c": 3.451}, "sites": [["Mg", "1a", 0, 0, 0], ["Fe", "3k", 0.1976, 0.8024, 0.5], ["Ru", "3j", 0.5328, 0.4672, 0], ["P", "1c", "1/3", "2/3", 0], ["P", "3k", 0.8185, 0.1815, 0.5]], "relaxed_in": "r²SCAN", "starting_structure": "a calculated one from the Open Quantum Materials Database"}, "ground_state": {"method": "r²SCAN", "program": "dft", "energy_above_hull_meV_per_atom": 87}, "notes_on_the_results": {"notes": ["By their coarse meshes of k-points, the list's energies can be several meV off.", "Spins are parallel out to 3.45 Å, and opposed in 2/3 of the Fe–Fe pairs at 4.08 Å and in none at 4.44 Å. The spins form (100) layers 2.4 to 3.5 Å apart, two up and two down.", "This is the lowest state found from 22 collinear starts. The list's distances and energies, per Fe, are from rougher runs with fewer k-points, on one structure close to the final one. With the two compared states relaxed and with the full k-points, this state lies 92 meV per Fe below parallel spins. The list leaves out further states, from +38 up.", "By our own fit to the orders' energies, the couplings compete. So a non-collinear order, which this search leaves out, is likely to be lower.", "In its magnetic order, a distortion strains the crystal by up to 0.5% and shifts atoms by up to 0.02 Å, which is averaged out in the structure that is given."]}}